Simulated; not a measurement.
{"formula": "SnO2", "space_group": "P4_2/mnm", "property": "doping limits", "method": {"name": "r²SCAN supercells of the charged native defects, at one k-point, corrected for their size, and set against HSE06's band edges, with the energies of some that come near setting a limit from a larger supercell of 144 atoms", "program": "VASP 6.6.1, with our DFT code for the band edges and the permittivity, and pydefect 0.10.1 for the correction", "known_error": "Where two crystals' limits differed by 0.75 eV or more, the one with the lower value had reached the higher measured carrier density in 26 of 26 p-type pairs, mostly against three oxides, and 36 of 47 n-type ones, and in wide gaps the limits can be too hopeful by 0.7 eV or more."}, "notes": ["The limits are from vacancies of Sn and O; interstitial Sn and O; the antisites O on Sn and Sn on O. Net charges are in brackets, with any spin. With its electrons paired, each is taken at its usual charges, or, if it has none, at growing charges of both signs, up to one that is too great for it, and beyond 4 only as far as its ions' full charges lead. Unpaired electrons are tried where one of those states has a level for them. A listed state needn't be the defect's stable one anywhere in the gap, and at a high charge may include carriers that the host traps beside it. The supercell has 72 atoms, and its images lie 9.5 Å apart. There, at one mean-value k-point, away from Γ, VASP relaxed 40 defect structures with PBEsol, and then, with r²SCAN, each defect's best at each charge that it held. A relaxation stops, often at its first step in the second functional, once it is predicted to gain under 4 meV more in the first or 8 meV in the second, and that gain is counted. One that runs out of steps may have up to 50 meV left. The size correction (after Kumagai and Oba) uses a static permittivity of 9.6 to 11.9 by axis.", "A limit is the Fermi level at which the first of these native defects costs nothing, and says nothing of whether a dopant dissolves or is shallow.", "The remaining notes are on the crystal's structure and ground state.", "The gap of an oxide of Zn, Cd, In or tetravalent Sn in r²SCAN is often half the real one."], "caution": "Some of these results are doubtful; see the notes after them.", "structure": {"cell": {"a": 4.76, "c": 3.201}, "sites": [["Sn", "2a", 0, 0, 0], ["O", "4f", 0.3059, 0.3059, 0]], "relaxed_in": "r²SCAN", "starting_structure": "a measured one from the Crystallography Open Database"}, "values": {"host_band_gap_eV": 2.84, "p_type_limit_above_valence_band_eV": 0.58, "n_type_limit_below_conduction_band_eV": -2.52, "growth_for_these_limits": "the best for each doping"}, "ground_state": {"method": "r²SCAN", "program": "our DFT code", "energy_above_hull_meV_per_atom": 0, "magnetic_order": "none"}, "notes_on_the_results": {"notes": ["Aligned by the mean electrostatic potential, HSE06's valence-band top lies 0.90 eV below r²SCAN's, and its conduction-band bottom 0.15 eV above r²SCAN's, whose gap is 1.80 eV with the supercell's settings. These values leave out spin–orbit coupling, which hardly changes the ground state's gap. The chemical potentials are bounded by the crystal's competing phases, calculated in our DFT code with r²SCAN at 0 K, and by O₂ at 1000 K and 1 bar, with free energies from CODATA and the NIST-JANAF tables. Any lower form of its own formula is ignored.", "With r²SCAN, VASP also relaxed the defects that come within 0.2 eV of setting a limit in a larger supercell, of 144 atoms whose images lie 13.5 Å apart, and corrected them likewise. That changed their energies by −0.03 eV for the O vacancy (2+) and +0.28 eV for the Sn vacancy (4−). The results include those changes, while the structures and the other defects' energies are the first cell's. The first cell alone gave a p-type limit of 0.57 eV and an n-type limit of −2.45 eV. In our tests, doubling the cell once more moved such defects' pinning levels by 0.03 eV on average, either way, and by 0.16 at most.", "p-type limit: 0.58 eV, counted from the valence-band top into the gap. With the Fermi level there, the O vacancy (2+) costs nothing. This is in the growth that favours p-type doping most, with chemical potentials, counted from the elements at 0 K, of −3.41 eV for Sn and −1.10 eV for O, in equilibrium with O₂ gas at 1000 K and 1 bar.", "In that growth, with the Fermi level at the valence-band top, the formation energies, in the order in which the donors would pin it, are −1.16 eV for the O vacancy (2+), −1.43 eV for interstitial Sn (4+), 0.31 eV for Sn on O (4+), 0.47 eV for Sn on O (5+, spin 1/2), 0.84 eV for Sn on O (6+), 1.05 eV for interstitial Sn (3+, spin 1/2), 2.34 eV for Sn on O (3+, spin 1/2), 1.07 eV for the O vacancy (+, spin 1/2), 3.78 eV for interstitial Sn (2+), 4.71 eV for Sn on O (2+) and 9.08 eV for O on Sn (+, spin 1/2). Where a defect costs more at a greater charge, by these energies it never takes that charge with the Fermi level in the gap. Around the O vacancy (2+), its 3 nearest Sn (at first 2.06 Å away) move about 0.2 Å outwards.", "n-type limit: −2.52 eV, counted from the conduction-band bottom into the gap, and so inside the band. Only with the Fermi level there would the Sn vacancy (4−) cost nothing. This is in the growth that favours n-type doping most, with chemical potentials, counted from the elements at 0 K, of 0.00 eV for Sn and −2.80 eV for O, in equilibrium with elemental Sn.", "In that growth, with the Fermi level at the conduction-band bottom, the formation energies, in the order in which the acceptors would pin it, are 10.07 eV for the Sn vacancy (4−), 6.21 eV for interstitial O (2−), 10.12 eV for the Sn vacancy (3−, spin 1/2), 14.74 eV for O on Sn (4−), 13.93 eV for O on Sn (3−, spin 1/2), 5.83 eV for interstitial O (−, spin 1/2), 13.48 eV for O on Sn (2−) and 14.04 eV for O on Sn (−, spin 1/2). Where a defect costs more at a greater charge, by these energies it never takes that charge with the Fermi level in the gap. Around the Sn vacancy (4−), its 6 nearest O (at first 2.06 Å away) move about 0.15 Å outwards.", "HSE06 often falls short in a gap this wide. DD-RSH-CAM, a hybrid whose exact exchange follows the crystal's screening in r²SCAN, puts the band edges 4.1 eV apart, by our DFT code and without spin–orbit coupling. In oxides that is often 0.5 eV or more too wide. With its edges in place of HSE06's, the same defects would give a p-type limit of 1.65 eV and an n-type limit of −2.29 eV. In our tests on four oxides and nitrides, published n-type limits lay within about 0.2 eV of DD-RSH-CAM's, and three p-type ones between the two hybrids'.", "O on Sn (2+) is left out, since it doesn't hold that charge here, and takes electrons from the valence band or from distant atoms. O on Sn (6−), O on Sn (5−), Sn on O (2−) and Sn on O (−) are left out, since each doesn't hold that charge here, and gives electrons to the conduction band or to distant atoms. Whether a defect holds a charge was tested only in PBEsol or r²SCAN, so a state that is left out might be held with the Fermi level between r²SCAN's band edge and HSE06's. Both limits lie beyond r²SCAN's own band edges, so such a state could pin the Fermi level sooner. A hole or an electron in a wide orbital that is made of a band's own states is taken to move with that band's edge from r²SCAN to HSE06. The formation energies above include that change, which is 0.29 eV for interstitial Sn (2+) and 0.15 eV for interstitial Sn (3+, spin 1/2). Far inside a band, a charge state that wasn't calculated can form first. So may one that the defect doesn't hold at the band's edge. Such a limit can therefore be too hopeful, by up to about 1 eV."]}, "run_times": {"this_property": ["Our DFT code, r²SCAN single point (6 atoms, 175 k-points): 2 s on 4 vCPUs (AMD EPYC).", "Our DFT code, HSE06 single point (6 atoms, 175 k-points): 9 s on 16 vCPUs (AMD EPYC).", "Our DFT code, r²SCAN single point with band energies (6 atoms, 250 k-points, bands at 4 k-points): 5 s on 4 vCPUs (AMD EPYC).", "Our DFT code, r²SCAN DFPT Γ-point phonons, permittivity and Born charges with their ground state (6 atoms, 192 k-points, further k-points of its own for the field's response): 4 s on one H100 GPU.", "pydefect, finite-size charge corrections, 62 runs: 1 to 3 s each on 4 vCPUs, summing to 2.2 min.", "Our DFT code, r²SCAN DFPT permittivity and Born charges with their ground state (6 atoms, 192 k-points, further k-points of its own for the field's response): 23 s on 4 vCPUs (Intel Xeon 6975P-C).", "Our DFT code, RPA@r²SCAN dielectric matrix at one q-point with its ground state (6 atoms, 8 k-points, 651 empty bands, 150 eV screening cutoff): 4 s on 4 vCPUs (AMD EPYC).", "Our DFT code, DD-RSH-CAM single point (6 atoms, 175 k-points): 8 s on 16 vCPUs (AMD EPYC).", "Its runs, timed or not, include those on the perfect crystal, and any on an element, but not those behind its hull of competing phases."]}}